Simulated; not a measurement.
{"formula": "Cd2SiO4", "space_group": "Fddd", "property": "phonon spectrum", "method": {"name": "harmonic phonons by finite displacements in r²SCAN", "program": "The DFT code for the forces and phonopy 4.13 for the interpolation, with our own scripts for the force constants and sums", "known_error": "In our tests of r²SCAN on insulators without moments, the highest optical frequency at Γ, without any longitudinal shift, was typically 1.3% from the measured one (91 crystals) and the entropy at 298 K 1.2% (62), with nine in ten within about 6 and 4%, but one soft polar mode was 30% too low."}, "notes": ["The force constants are from frozen waves at 5 distinct wavevectors, on a superlattice that is at least 11 Å across.", "The LO–TO splitting is from Born charges and ε∞ found by perturbation theory with r²SCAN.", "The optical frequencies at Γ are without the shift of the longitudinal modes.", "The sums over the modes are given whether or not the crystal survives to each temperature, and leave out anharmonicity and thermal expansion.", "An instability between the calculated wavevectors could be missed, as could a weak one to a uniform strain.", "The Debye temperature is that of a Debye spectrum with the same mean frequency, and can lie far from the usual one, which rests on the sound waves.", "The dispersion's lines are in the reciprocal axes of the conventional cell, and run from Γ up to the wave that doubles the primitive cell. A point with * is interpolated, which is least sure for the lowest branches, and can make a real mode imaginary. At ζ = 0 the longitudinal modes have their shift for that direction.", "Wavevectors q are in the reciprocal axes of the conventional cell. After ≡ comes the shortest equivalent one.", "The remaining notes are on the crystal's structure and ground state.", "The gap of an oxide of Zn, Cd, In or tetravalent Sn in r²SCAN is often half the real one."], "values": {"has_imaginary_modes": false, "highest_frequency_cm-1": 975, "optical_frequencies_at_gamma_cm-1": [72, 79, 85, 106, 110, 114, 130, 133, 154, 161, 163, 173, 178, 221, 232, 242, 280, 292, 319, 319, 335, 346, 378, 399, 462, 473, 485, 500, 512, 524, 559, 830, 849, 853, 871, 873, 892, 900, 935], "highest_longitudinal_frequency_at_gamma_cm-1": 971, "frequencies_at_zone_boundary_cm-1": {"q = (0, 0, 1)": [51, 51, 66, 66, 106, 106, 120, 120, 138, 138, 165, 165, 183, 183, 192, 192, 210, 210, 240, 240, 284, 284, 316, 316, 361, 361, 457, 457, 466, 466, 522, 522, 552, 552, 843, 843, 873, 873, 913, 913, 915, 915], "q = (0, 1, 0)": [61, 61, 75, 75, 88, 88, 108, 108, 129, 129, 133, 133, 199, 199, 203, 203, 225, 225, 260, 260, 320, 320, 336, 336, 367, 367, 439, 439, 460, 460, 499, 499, 569, 569, 836, 836, 853, 853, 893, 893, 960, 960], "q = (1/2, 1/2, 1/2)": [70, 76, 83, 86, 90, 94, 103, 106, 126, 130, 151, 165, 170, 184, 196, 202, 217, 224, 247, 263, 292, 307, 319, 344, 348, 366, 429, 457, 465, 488, 489, 514, 552, 565, 834, 838, 849, 869, 880, 914, 915, 972], "q = (1, 0, 0) ≡ (0, 1, 1)": [77, 77, 84, 84, 105, 105, 126, 126, 128, 128, 178, 178, 198, 198, 208, 208, 216, 216, 239, 239, 293, 293, 317, 317, 382, 382, 441, 441, 476, 476, 476, 476, 575, 575, 838, 838, 852, 852, 900, 900, 950, 950]}, "dispersion_cm-1": {"(ζ, 0, 0)": {"ζ = 0": [0, 0, 0, 72, 79, 90, 106, 110, 114, 130, 133, 154, 161, 163, 173, 221, 232, 242, 263, 292, 301, 319, 319, 335, 346, 378, 399, 473, 484, 485, 500, 512, 524, 559, 830, 849, 853, 873, 892, 900, 935, 955], "ζ = 1/2*": [50, 69, 78, 95, 97, 100, 113, 115, 117, 146, 148, 166, 167, 185, 187, 189, 220, 230, 259, 273, 283, 314, 318, 343, 348, 369, 418, 467, 470, 477, 494, 496, 552, 562, 838, 840, 849, 860, 889, 908, 939, 953], "ζ = 1": [77, 77, 84, 84, 105, 105, 126, 126, 128, 128, 178, 178, 198, 198, 208, 208, 216, 216, 239, 239, 293, 293, 317, 317, 382, 382, 441, 441, 476, 476, 476, 476, 575, 575, 838, 838, 852, 852, 900, 900, 950, 950]}, "(0, ζ, 0)": {"ζ = 0": [0, 0, 0, 72, 79, 85, 106, 110, 114, 130, 133, 154, 161, 163, 178, 221, 232, 242, 249, 280, 307, 319, 319, 335, 346, 378, 399, 462, 473, 485, 500, 512, 559, 568, 830, 849, 853, 871, 873, 900, 935, 971], "ζ = 1/2*": [29, 38, 76, 77, 85, 100, 104, 108, 110, 116, 136, 147, 175, 179, 192, 206, 229, 243, 247, 283, 301, 322, 330, 344, 344, 377, 412, 459, 467, 477, 492, 507, 565, 568, 831, 844, 849, 866, 881, 899, 943, 969], "ζ = 1": [61, 61, 75, 75, 88, 88, 108, 108, 129, 129, 133, 133, 199, 199, 203, 203, 225, 225, 260, 260, 320, 320, 336, 336, 367, 367, 439, 439, 460, 460, 499, 499, 569, 569, 836, 836, 853, 853, 893, 893, 960, 960]}, "(0, 0, ζ)": {"ζ = 0": [0, 0, 0, 72, 79, 85, 106, 110, 114, 130, 133, 154, 161, 163, 173, 178, 232, 233, 242, 280, 292, 319, 335, 346, 349, 378, 399, 462, 485, 500, 512, 519, 524, 559, 830, 849, 871, 873, 892, 900, 930, 935], "ζ = 1/2*": [27, 41, 69, 73, 93, 107, 110, 113, 121, 130, 136, 158, 163, 168, 183, 194, 220, 224, 232, 277, 297, 306, 311, 332, 348, 374, 421, 460, 479, 486, 518, 520, 536, 558, 835, 847, 872, 872, 899, 904, 926, 928], "ζ = 1": [51, 51, 66, 66, 106, 106, 120, 120, 138, 138, 165, 165, 183, 183, 192, 192, 210, 210, 240, 240, 284, 284, 316, 316, 361, 361, 457, 457, 466, 466, 522, 522, 552, 552, 843, 843, 873, 873, 913, 913, 915, 915]}}, "density_of_states": {"bin_width_cm-1": 50, "percent_of_modes": [1, 12, 12, 10, 9, 5, 8, 4, 3, 9, 3, 4, 0, 0, 0, 0, 5, 7, 4, 2]}, "mean_frequency_cm-1": 381, "mean_frequency_by_element_cm-1": {"Cd": 127, "Si": 570, "O": 460}, "debye_temperature_of_the_mean_frequency_K": 730, "widest_gap_cm-1": 254, "branch_groups": [{"branches": 26, "range_cm-1": [0, 383], "kinetic_energy_percent": {"O": 46, "Cd": 46}}, {"branches": 8, "range_cm-1": [399, 575], "kinetic_energy_percent": {"O": 82, "Si": 16}}, {"branches": 8, "range_cm-1": [829, 975], "kinetic_energy_percent": {"O": 68, "Si": 31}}], "zero_point_energy_meV_per_atom": 70.8, "vibrational_free_energy_meV_per_atom": {"50 K": 70, "100 K": 68, "200 K": 57, "298 K": 39, "600 K": -53, "1000 K": -230}, "vibrational_entropy_J_per_K_mol_atoms": {"50 K": 2.0, "100 K": 6.4, "200 K": 14.8, "298 K": 21.5, "600 K": 36.1, "1000 K": 48.0}, "isochoric_heat_capacity_J_per_K_mol_atoms": {"50 K": 4.1, "100 K": 9.1, "200 K": 15.1, "298 K": 18.5, "600 K": 22.7, "1000 K": 24.0}, "isochoric_specific_heat_at_298_K_J_per_g_K": 0.408, "mean_on_site_force_constant_N_per_m": {"Cd": 141, "Si": 689, "O": 262}, "rms_displacement_along_one_axis_at_298_K_Å": {"Cd": 0.087, "Si": 0.071, "O": 0.091}, "rms_displacement_along_one_axis_at_0_K_Å": {"Cd": 0.038, "Si": 0.041, "O": 0.058}, "rms_displacement_by_axis_at_298_K_Å": {"Cd": {"a": 0.088, "b": 0.096, "c": 0.075}, "Si": {"a": 0.069, "b": 0.073, "c": 0.071}, "O": {"a": 0.094, "b": 0.092, "c": 0.088}}}, "structure": {"origin_choice": 2, "cell": {"a": 6.013, "b": 9.815, "c": 11.871}, "sites": [["Cd", "16f", 0.125, 0.4407, 0.125], ["Si", "8a", 0.125, 0.125, 0.125], ["O", "32h", 0.0306, 0.2709, 0.4488]], "relaxed_in": "r²SCAN", "starting_structure": "a calculated one from the Materials Project"}, "ground_state": {"method": "r²SCAN", "program": "dft", "energy_above_hull_meV_per_atom": 0, "magnetic_order": "none"}, "notes_on_the_results": {"notes": ["The zone's boundary is listed only where a wave doubles the cell. The softest mode there has 82% of its kinetic energy on Cd and 12% on O, and moves the atoms mostly along b. Cd moves furthest."]}, "run_times": {"this_property": ["r²SCAN single point, 13 runs (14 atoms, 128 k-points): 15 to 35 s each on 4 vCPUs (AMD EPYC), summing to 6.6 min.", "r²SCAN single point, 39 runs (28 atoms, 64 k-points): 13 to 24 s each on 16 vCPUs (AMD EPYC), summing to 12 min.", "r²SCAN DFPT permittivity and Born charges with their ground state (14 atoms, 96 k-points, further k-points of its own for the field's response): 48 s on 4 vCPUs (AMD EPYC 9R45).", "phonopy, phonon spectrum and thermal properties from given force constants (14 atoms): 13 s on 4 vCPUs (Intel Xeon).", "phonopy, phonon density of states from given force constants (14 atoms): 8 s on 4 vCPUs (Intel Xeon).", "phonopy, phonon dispersion from given force constants (14 atoms): 2 s on 4 vCPUs (Intel Xeon).", "Together these used 3.7 vCPU-hours."]}}